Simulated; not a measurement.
{"material": "amorphous SiO₂/largely crystalline HfO₂ with an oxide layer of 50% Ag and 50% Mg", "family": "dipole layers between amorphous silica and largely crystalline hafnia", "design": {"dopant": "Mg", "codopant": "Ag", "share": 50}, "added_cations_1e14_per_cm2": {"Ag": 3.63, "Mg": 3.63}, "method": "Learned potentials made this structure. NEP89 quenched the two films, and PET-MAD relaxed them, and then, with every mass set to 25 u, melted the middle of the stack at 5000 K, held it at 3200 K for 4.5 ps, cooled it to 1400 K in 9 ps and then to 100 K, and relaxed it. r²SCAN at 500 eV (PAW, Γ point, dipole correction) then relaxed it for up to 12 steps, towards 0.12 eV/Å. Atoms tagged 0 stayed where the potentials put them, and those tagged 2 moved as one body. The undoped stacks' and crystalline oxides' values were calculated beforehand in the DFT code, with the same PAW files. A threshold shift is the vacuum step of a blank, which is the same stack with a layer of HfO₂, less this stack's.", "check_against_measurements": "This method missed its check: for six elements, differences between mean shifts were 0.32 V off, where 0.25 was allowed and predicting no change gives 0.44. That supports a large change's direction, and not its size. The other quantities are unchecked. No measured shift was compared for Ag.", "limits": "There is no silicon channel, gate metal or fixed charge, and the layer was put at the interface by hand. The potentials have no explicit long-range electrostatics. PET-MAD's energies favour large dipoles more than r²SCAN's do, so it probably exaggerates differences between layers. The slab's free faces can set its gap. The melt's height is fixed by an assumed volume for each oxide, which the added thickness mostly repeats.", "note": "This is one small glass. Its step scatters from glass to glass by 0.6 to 1.2 V, depending on the layer, so only the mean of many is a prediction. A state's shares are as the DFT code divides it among the atoms, and another division would give other shares.", "zero_of_the_shifts": "The blank only adds HfO₂ to HfO₂, which should shift nothing, yet its vacuum step lies 0.26 ± 0.05 V from that of the stack with no layer, for an unknown cause. So the zero of these shifts is unsure by about that much, and those from the blank were mostly more negative than the measured ones.", "threshold_shift_of_all_cells_V": {"mean": -0.776, "standard_error": 0.081, "cells": 123, "mean_from_the_stack_with_no_layer": -0.506}, "r2SCAN": {"vacuum_step_hafnia_less_silica_eV": -1.207, "slab_gap_eV": 2.93, "highest_filled_state_shares": {"Si": 0.01, "O": 0.37, "Hf": 0.01, "Ag": 0.6, "Mg": 0.0}, "lowest_empty_state_shares": {"Si": 0.04, "O": 0.41, "Hf": 0.05, "Ag": 0.49, "Mg": 0.01}, "threshold_shift_V": -0.398, "largest_force_left_eV_per_angstrom": 0.107, "dopants": {"Ag": {"effective_coordination_number": 3.4, "oxygen_bond_angstrom": 2.364, "share_of_its_oxygens_on_Si": 0.85, "share_of_its_oxygens_on_Hf": 0.15}, "Mg": {"effective_coordination_number": 4.29, "oxygen_bond_angstrom": 2.023, "share_of_its_oxygens_on_Si": 0.41, "share_of_its_oxygens_on_Hf": 0.71}}, "Si_O_Si_bridges": 43, "oxygens_on_one_Si": 10, "O_O_bonds": 0}, "structure_from_the_learned_potentials": {"cell_angstrom": [10.5, 10.5, 28.0], "elements": "Si Si O O Si O O Si O Si Si Si O O O O Si Si O O O O Si O O O O O Si O Si O O O O O Si O Si O Si O O O O O O O O O Si O Si Si Si Si O Si O O O O O Si Si O O O O O O Si O Hf O Hf O O O O O O O O O Hf O Hf Hf O O O O O O Hf Hf O Hf Hf O O O O O O Hf Hf O Hf Hf Hf O O Hf O Hf O O Hf O Hf O O Hf Hf O Hf O O O O O O Hf O O O O Hf O Hf O O Ag Ag Ag O O O Mg Mg Mg Ag O Mg O O", "tags": "01100001000110100010110101011010010101101011100000010111000111101101010122212111112121121221121211112112222111212221222222221211222111221122111111111111111111", "positions_angstrom": [[4.136, 7.156, 6.229], [4.315, 7.378, 14.302], [7.628, 2.19, 10.873], [8.192, 3.64, 8.547], [0.783, 10.255, 5.881], [3.46, 0.611, 8.913], [5.888, 6.121, 8.447], [4.052, 6.562, 11.493], [10.328, 5.417, 7.826], [1.398, 2.364, 6.374], [1.23, 7.497, 5.8], [6.462, 5.333, 14.842], [1.08, 0.75, 9.984], [1.045, 3.868, 5.95], [2.703, 2.85, 10.057], [9.166, 0.664, 8.746], [3.33, 0.616, 7.305], [4.938, 7.411, 8.844], [8.038, 7.113, 11.627], [4.761, 0.127, 6.766], [5.87, 2.747, 12.919], [6.791, 5.326, 13.268], [5.347, 4.935, 7.425], [5.831, 0.459, 11.691], [4.253, 4.158, 8.334], [5.644, 6.792, 15.244], [7.31, 9.97, 6.982], [1.229, 6.168, 9.769], [9.35, 7.919, 11.023], [4.71, 5.647, 6.11], [8.48, 3.356, 10.131], [0.608, 2.029, 7.755], [0.932, 1.259, 5.245], [3.054, 0.696, 11.647], [3.703, 7.352, 7.788], [4.061, 5.065, 10.873], [5.804, 9.42, 7.05], [5.253, 2.784, 10.349], [8.112, 5.632, 12.33], [8.168, 1.87, 6.6], [10.463, 1.565, 9.165], [9.794, 10.191, 6.477], [4.518, 1.247, 14.593], [5.635, 3.896, 15.245], [1.362, 4.898, 12.297], [0.265, 6.257, 5.356], [1.03, 7.616, 7.429], [5.348, 8.243, 5.982], [2.071, 10.156, 6.899], [5.714, 8.797, 8.554], [7.937, 3.423, 6.974], [10.008, 2.791, 10.118], [8.584, 0.428, 7.224], [2.65, 1.194, 10.201], [4.051, 3.753, 9.905], [1.256, 6.203, 11.411], [6.418, 3.913, 6.797], [10.377, 4.962, 6.263], [2.784, 7.264, 5.372], [4.68, 7.548, 10.393], [2.572, 7.113, 11.77], [8.263, 4.665, 11.029], [3.444, 3.552, 13.849], [0.256, 6.779, 8.594], [6.127, 2.013, 11.487], [0.088, 7.25, 11.838], [2.973, 2.084, 6.676], [9.582, 7.575, 9.396], [0.846, 8.879, 5.03], [9.279, 5.425, 13.385], [8.918, 4.305, 6.019], [4.798, 2.815, 14.146], [3.578, 0.301, 22.906], [10.198, 7.299, 21.443], [6.064, 2.05, 21.143], [8.88, 5.537, 18.888], [6.062, 5.549, 21.15], [4.975, 5.53, 17.471], [4.203, 9.012, 14.315], [10.109, 1.998, 17.374], [7.671, 5.314, 15.905], [2.129, 0.273, 19.17], [0.813, 9.047, 21.15], [0.119, 7.217, 15.442], [0.81, 5.55, 21.156], [9.783, 5.528, 15.303], [9.944, 3.754, 19.363], [2.285, 2.05, 22.535], [3.069, 0.011, 15.602], [8.827, 3.798, 22.911], [8.787, 2.055, 20.947], [10.141, 5.482, 17.386], [9.922, 0.33, 19.354], [3.54, 2.056, 20.951], [7.469, 0.296, 19.172], [10.198, 3.799, 21.44], [3.289, 2.011, 18.748], [2.295, 7.13, 18.483], [6.085, 0.331, 17.78], [8.681, 2.11, 18.801], [6.063, 9.048, 21.147], [7.49, 4.004, 18.704], [2.278, 1.43, 16.903], [3.539, 9.047, 20.954], [3.576, 3.799, 22.909], [8.785, 5.548, 20.954], [2.284, 5.548, 22.539], [3.237, 9.021, 18.76], [4.594, 9.229, 17.196], [8.59, 8.986, 18.8], [2.284, 9.048, 22.538], [0.657, 0.289, 17.724], [8.827, 0.302, 22.901], [8.825, 7.299, 22.913], [7.533, 9.048, 22.535], [9.906, 7.349, 19.334], [10.201, 0.3, 21.434], [6.385, 3.798, 22.961], [3.535, 5.548, 20.953], [7.535, 2.05, 22.531], [3.575, 7.298, 22.908], [4.951, 0.3, 21.436], [6.388, 0.301, 22.961], [1.135, 3.798, 22.967], [3.443, 5.51, 18.834], [7.533, 5.548, 22.538], [9.29, 9.477, 11.306], [5.942, 3.636, 17.513], [1.138, 0.3, 22.961], [1.135, 7.301, 22.97], [6.385, 7.3, 22.963], [9.94, 9.198, 17.392], [4.679, 0.281, 19.285], [1.756, 0.095, 14.257], [4.947, 3.799, 21.435], [8.787, 9.045, 20.953], [4.743, 3.692, 19.269], [4.749, 7.46, 19.207], [0.813, 2.051, 21.147], [4.948, 7.297, 21.437], [7.102, 9.129, 17.259], [5.855, 7.473, 17.452], [7.467, 7.039, 18.539], [2.336, 3.877, 18.387], [1.323, 8.285, 13.993], [0.36, 10.388, 12.543], [1.684, 2.529, 12.615], [3.019, 6.603, 14.776], [4.847, 6.884, 12.842], [0.778, 4.26, 15.352], [0.698, 3.683, 17.264], [0.629, 7.522, 17.326], [2.168, 4.942, 14.151], [7.259, 9.835, 10.379], [2.027, 9.31, 17.003], [4.383, 10.465, 12.857], [4.75, 1.976, 17.348], [7.228, 1.971, 17.263]]}, "structure_after_r2SCAN": {"cell_angstrom": [10.5, 10.5, 28.0], "elements": "Si Si O O Si O O Si O Si Si Si O O O O Si Si O O O O Si O O O O O Si O Si O O O O O Si O Si O Si O O O O O O O O O Si O Si Si Si Si O Si O O O O O Si Si O O O O O O Si O Hf O Hf O O O O O O O O O Hf O Hf Hf O O O O O O Hf Hf O Hf Hf O O O O O O Hf Hf O Hf Hf Hf O O Hf O Hf O O Hf O Hf O O Hf Hf O Hf O O O O O O Hf O O O O Hf O Hf O O Ag Ag Ag O O O Mg Mg Mg Ag O Mg O O", "tags": "01100001000110100010110101011010010101101011100000010111000111101101010122212111112121121221121211112112222111212221222222221211222111221122111111111111111111", "positions_angstrom": [[4.136, 7.156, 6.229], [4.32, 7.34, 14.24], [7.649, 2.171, 10.837], [8.192, 3.64, 8.547], [0.783, 10.255, 5.881], [3.46, 0.611, 8.913], [5.888, 6.121, 8.447], [4.022, 6.531, 11.456], [10.328, 5.417, 7.826], [1.398, 2.364, 6.374], [1.23, 7.497, 5.8], [6.46, 5.288, 14.74], [1.074, 0.727, 9.973], [1.045, 3.868, 5.95], [2.693, 2.838, 10.052], [9.166, 0.664, 8.746], [3.33, 0.616, 7.305], [4.938, 7.411, 8.844], [8.019, 7.127, 11.586], [4.761, 0.127, 6.766], [5.897, 2.708, 12.836], [6.774, 5.298, 13.169], [5.347, 4.935, 7.425], [5.855, 0.415, 11.601], [4.253, 4.158, 8.334], [5.674, 6.761, 15.146], [7.31, 9.97, 6.982], [1.235, 6.175, 9.755], [9.332, 7.932, 10.988], [4.71, 5.647, 6.11], [8.495, 3.344, 10.11], [0.608, 2.029, 7.755], [0.932, 1.259, 5.245], [3.055, 0.691, 11.634], [3.703, 7.352, 7.788], [4.05, 5.037, 10.851], [5.804, 9.42, 7.05], [5.261, 2.754, 10.29], [8.092, 5.632, 12.246], [8.168, 1.87, 6.6], [10.468, 1.558, 9.16], [9.794, 10.191, 6.477], [4.528, 1.214, 14.484], [5.625, 3.858, 15.125], [1.344, 4.889, 12.259], [0.265, 6.257, 5.356], [1.03, 7.616, 7.429], [5.348, 8.243, 5.982], [2.071, 10.156, 6.899], [5.714, 8.797, 8.554], [7.937, 3.423, 6.974], [10.025, 2.791, 10.113], [8.584, 0.428, 7.224], [2.639, 1.186, 10.194], [4.046, 3.725, 9.888], [1.235, 6.206, 11.392], [6.418, 3.913, 6.797], [10.377, 4.962, 6.263], [2.784, 7.264, 5.372], [4.645, 7.544, 10.382], [2.556, 7.103, 11.762], [8.236, 4.681, 10.944], [3.453, 3.523, 13.712], [0.256, 6.779, 8.594], [6.142, 1.97, 11.41], [0.073, 7.265, 11.801], [2.973, 2.084, 6.676], [9.574, 7.577, 9.372], [0.846, 8.879, 5.03], [9.266, 5.372, 13.274], [8.918, 4.305, 6.019], [4.798, 2.777, 14.028], [3.59, 0.232, 22.734], [10.21, 7.23, 21.27], [6.076, 1.981, 20.97], [8.89, 5.469, 18.724], [6.074, 5.48, 20.978], [4.992, 5.465, 17.322], [4.208, 8.97, 14.21], [10.118, 1.926, 17.202], [7.672, 5.237, 15.796], [2.135, 0.204, 19.016], [0.825, 8.978, 20.978], [0.118, 7.124, 15.299], [0.823, 5.481, 20.984], [9.794, 5.434, 15.177], [9.967, 3.68, 19.191], [2.297, 1.981, 22.362], [3.09, -0.038, 15.482], [8.839, 3.729, 22.739], [8.8, 1.986, 20.775], [10.164, 5.403, 17.242], [9.937, 0.256, 19.178], [3.552, 1.988, 20.778], [7.486, 0.236, 19.005], [10.21, 3.73, 21.267], [3.31, 1.943, 18.586], [2.319, 7.061, 18.334], [6.11, 0.268, 17.614], [8.694, 2.047, 18.626], [6.075, 8.979, 20.975], [7.513, 3.933, 18.551], [2.304, 1.377, 16.777], [3.551, 8.978, 20.782], [3.588, 3.73, 22.737], [8.797, 5.479, 20.782], [2.296, 5.479, 22.367], [3.252, 8.959, 18.602], [4.612, 9.161, 17.037], [8.611, 8.919, 18.625], [2.296, 8.979, 22.366], [0.666, 0.223, 17.558], [8.839, 0.233, 22.729], [8.837, 7.23, 22.74], [7.545, 8.979, 22.363], [9.93, 7.283, 19.158], [10.213, 0.231, 21.262], [6.398, 3.729, 22.788], [3.547, 5.479, 20.78], [7.547, 1.981, 22.359], [3.587, 7.229, 22.735], [4.963, 0.231, 21.264], [6.4, 0.232, 22.788], [1.147, 3.729, 22.794], [3.461, 5.445, 18.672], [7.545, 5.479, 22.365], [9.261, 9.491, 11.263], [5.962, 3.577, 17.368], [1.15, 0.231, 22.788], [1.147, 7.232, 22.798], [6.397, 7.231, 22.791], [9.954, 9.133, 17.214], [4.695, 0.211, 19.114], [1.743, 0.071, 14.177], [4.959, 3.73, 21.263], [8.799, 8.976, 20.78], [4.762, 3.631, 19.112], [4.768, 7.393, 19.056], [0.825, 1.982, 20.975], [4.96, 7.228, 21.264], [7.123, 9.06, 17.114], [5.876, 7.41, 17.316], [7.488, 6.972, 18.387], [2.359, 3.811, 18.235], [1.307, 8.266, 13.904], [0.32, 10.385, 12.505], [1.575, 2.502, 12.627], [3.046, 6.563, 14.76], [4.837, 6.819, 12.794], [0.787, 4.164, 15.206], [0.71, 3.614, 17.131], [0.646, 7.446, 17.177], [2.198, 4.917, 14.08], [7.269, 9.806, 10.259], [2.045, 9.243, 16.858], [4.412, 10.418, 12.763], [4.775, 1.922, 17.194], [7.249, 1.913, 17.1]]}, "run_times": ["melt and quench of 2 cells with the learned potential PET-MAD, 64 runs (158 atoms): 2,712 to 5,168 s each on 4 vCPUs (AMD EPYC, Intel Xeon).", "r²SCAN relaxation, 124 runs (158 atoms): 103 to 993 s each on 16 vCPUs (AMD EPYC, Intel Xeon).", "HSE06 single point, 3 runs (158 atoms): 887 to 1,082 s each on 16 vCPUs (Intel Xeon)."]}